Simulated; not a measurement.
{"formula": "PbZrO4", "space_group": "I4_1md", "property": "electric field gradients and quadrupole couplings", "method": {"name": "r²SCAN", "program": "dft", "known_error": "In our tests on 74 crystals, 83 quadrupole couplings of various elements lay typically 10% from the measured ones, and within 25% four times in five, though small ones can be far off."}, "notes": ["The gradients are for atoms at rest. Vzz is the tensor's principal value of largest size. A coupling is the size of eQVzz/h, for the isotope's tabulated quadrupole moment Q (Stone, IAEA, INDC(NDS)-0833, 2021). A site's number counts its element's sites in the structure's order.", "Spin–orbit coupling is left out, which can move the gradients at and beside Pb. In our tests it moved some heavy elements' by next to nothing, and Bi's in Bi₂Se₃ by over half.", "We haven't compared a gradient at Pb with measurement, so the known error doesn't cover it.", "The remaining notes are on the crystal's structure and ground state.", "The gap in r²SCAN is typically 20 to 30% too narrow, by our tests."], "caution": "Some of these results are doubtful; see the notes after them.", "values": {"sites": {"Pb": {"Vzz_1e21_V_per_m2": 16.2, "asymmetry": 0.45}, "Zr": {"Vzz_1e21_V_per_m2": 7.5, "asymmetry": 0.38, "isotope": "91Zr", "quadrupole_coupling_size_MHz": 31.9, "highest_NQR_line_MHz": 9.33}, "O1": {"Vzz_1e21_V_per_m2": 6.4, "asymmetry": 0.34, "Vzz_axis": "towards a neighbouring Pb", "isotope": "17O", "quadrupole_coupling_size_MHz": 3.96, "highest_NQR_line_MHz": 1.16}, "O2": {"Vzz_1e21_V_per_m2": 8.99, "asymmetry": 1.0, "isotope": "17O", "quadrupole_coupling_size_MHz": 5.56, "highest_NQR_line_MHz": 1.47}}}, "structure": {"cell": {"a": 6.94, "c": 6.709}, "sites": [["Pb", "4a", 0, 0, 0], ["Zr", "4a", 0, 0, 0.4937], ["O", "8b", 0, 0.3033, 0.5061], ["O", "8b", 0, 0.3074, 0.9905]], "relaxed_in": "r²SCAN", "starting_structure": "a calculated one from the Alexandria database"}, "ground_state": {"method": "r²SCAN", "program": "dft", "energy_above_hull_meV_per_atom": 67, "magnetic_order": "none"}, "notes_on_the_results": {"notes": ["By Löwdin's projections, O1's p orbital along the axis of Vzz holds 1.57 electrons, and the two across it 1.72 each on average; O2's p orbital along the axis of Vzz holds 1.51 electrons, and the two across it 1.74 each on average. These counts move charge from anions to cations, so they compare only between sites with like neighbours, and to about 0.03 electron. In our tests such counts followed large changes of a gradient, but not always those of about 10%.", "Where the asymmetry is near 1, Vzz's sign and axis say little.", "The remaining notes are on the crystal's structure and ground state.", "Another structure of this formula, one built by analogy with a form of ZrGeO₄, in space group I4_1/a, lies 20 meV per atom below the crystal."]}, "run_times": {"this_property": ["r²SCAN single point with electric field gradients (12 atoms, 256 k-points): 16 s on 4 vCPUs (AMD EPYC).", "r²SCAN single point (12 atoms, 256 k-points): 18 s on 4 vCPUs (AMD EPYC).", "Together these used 2.3 vCPU-minutes."]}}